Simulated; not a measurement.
{"formula": "Sc2ZrNi4Ge2Si2", "space_group": "Immm", "property": "plasma frequency and Fermi velocity", "method": {"name": "r²SCAN", "program": "The DFT code and BoltzTraP2 26.3.1", "known_error": "In our tests on 28 metals, its plasma frequencies missed the measured ones by 13% in the median and were mostly too high, most of all in the magnets Fe and FeSn, at 1.7 and 2.6 times the measured."}, "notes": ["BoltzTraP2 interpolated the bands from 1513 irreducible k-points. The sums over the Fermi surface are at 300 K, without spin–orbit coupling. The plasma frequency is Drude's, unscreened. All electrons are taken to have one mean free path λ, which isn't calculated. Correlations that make electrons heavier are left out."], "structure": {"cell": {"a": 3.83, "b": 6.476, "c": 12.775}, "sites": [["Sc", "4i", 0, 0, 0.3723], ["Zr", "2b", 0, 0.5, 0.5], ["Ni", "8l", 0, 0.1963, 0.1818], ["Ge", "4g", 0, 0.3008, 0], ["Si", "4j", 0.5, 0, 0.2181]], "relaxed_in": "r²SCAN", "starting_structure": "a calculated one from the Open Quantum Materials Database"}, "values": {"plasma_frequency_eV": 2.77, "rms_fermi_velocity_1e5_m_per_s": 3.0, "resistivity_times_mean_free_path_1e-16_ohm_m2": 21.8, "lowest_plasma_frequency_eV": 2.31, "highest_plasma_frequency_eV": 3.51, "resistivity_times_mean_free_path_along_best_axis_1e-16_ohm_m2": 16.1, "resistivity_times_mean_free_path_along_worst_axis_1e-16_ohm_m2": 28.5}, "ground_state": {"method": "r²SCAN", "program": "dft", "energy_above_hull_meV_per_atom": 0, "magnetic_order": "none"}, "notes_on_the_results": {"notes": ["The plasma frequency is 3.51 eV along a, 2.33 along c and 2.31 along b, with a root mean square of 2.77. On their own k-mesh, these sums have 0.47 states per eV and atom at the Fermi level.", "The resistivity times λ is 16.1 × 10⁻¹⁶ Ω m² along a, 24.7 along c and 28.5 along b, with a harmonic mean of 21.8."]}, "run_times": {"this_property": ["r²SCAN single point with band energies, 8 runs (11 atoms, 288 k-points): from 10 s (bands at 93 k-points) to 23 s (bands at 756 k-points) on 16 vCPUs (AMD EPYC), summing to 2.2 min.", "BoltzTraP2, band interpolation and Boltzmann transport, 4 runs (11 atoms): from 3 s (5 bands, 93 irreducible k-points) to 15 s (6 bands, 1,513 irreducible k-points) on 4 vCPUs (AMD EPYC), summing to 27 s.", "Together these used 38 vCPU-minutes."]}}